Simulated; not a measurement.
{"formula": "La2Y2Ag", "space_group": "I4/mmm", "property": "orbital make-up of the electronic states", "method": {"name": "r²SCAN, with Löwdin's projections of the states", "program": "our DFT code", "known_error": "In our tests on 61 crystals, our DFT code and VASP agreed within 0.05 eV on a centre and 1 point on a share nine times in ten, but another choice of orbitals often changes a share by 10 to 60% of itself, and typically moves a centre by 0.1 eV, or by 0.3 for an early metal's d and 0.7 for a metal's p."}, "notes": ["Our DFT code projects the states on free atoms' orbitals, made orthogonal by Löwdin's method, and our own script averages over energy, so counts and shares are approximate.", "A shell's centre is the mean energy of the middle 80% of its filled states, over all its element's atoms, and its marks are the means around their 10% and 90% points. Its count includes its share of the bonds, so a formally empty shell has one too.", "Energies are from the Fermi level, and states are counted down to −12 eV, or −17 for La 5d and Y 4d. A shell may have gaps between its marks, so its centre is a mean and needn't be a level. Weight in a distant band can pull a mark far out, and the centre too.", "Densities of states are of both spins, and are converged to about 5%, except beside narrow peaks and in dips. Those at the Fermi level are averaged over about 0.1 eV, so beside a steep edge they take in its tail.", "The rest of the states lies in shells that aren't named, such as most elements' outer s, or in no orbital, as between the atoms. Most metals' empty p shells aren't projected on, so their neighbours' counts and shares take in part of that weight.", "The d shells of La and Y are wide enough to take in part of the neighbours' states, so their weight in the filled states and at the Fermi level can be too high.", "The f shell of La is empty in the free atom, so its count is mixed in from other states, and its weight in the filled states and at the Fermi level depends much on the projection.", "The remaining notes are on the crystal's structure and ground state.", "r²SCAN can give a metal moments that are too large, or that the real one lacks, and can choose the wrong order."], "structure": {"cell": {"a": 3.692, "c": 22.902}, "sites": [["La", "4e", 0, 0, 0.1918], ["Y", "4e", 0, 0, 0.4227], ["Ag", "2a", 0, 0, 0]], "relaxed_in": "r²SCAN", "starting_structure": "a calculated one from the Alexandria database"}, "values": {"filled_shells": {"La 5d": {"electrons_per_atom": 2.4, "centre_eV": -0.92, "lower_mark_eV": -1.8, "upper_mark_eV": -0.2}, "La 4f": {"electrons_per_atom": 0.1, "centre_eV": -0.59, "lower_mark_eV": -1.3, "upper_mark_eV": -0.1}, "Y 4d": {"electrons_per_atom": 2.0, "centre_eV": -1.2, "lower_mark_eV": -4.0, "upper_mark_eV": -0.2}, "Ag 4d": {"electrons_per_atom": 9.7, "centre_eV": -5.12, "lower_mark_eV": -5.4, "upper_mark_eV": -4.8}}, "states_at_the_fermi_level_per_eV_per_atom": 0.91, "mean_states_per_eV_per_atom_in_ranges_from_the_fermi_level": {"−1.5 to 0 eV": 1.12, "−0.3 to 0 eV": 0.96, "0 to 0.3 eV": 0.85, "0 to 1.5 eV": 1.2}, "shares_at_the_fermi_level_percent": {"Y 4d": 41, "La 5d": 37, "La 4f": 4, "Ag 4d": 2, "the rest": 16}, "states_at_the_fermi_level_per_eV_per_atom_of_its_element": {"La 5d": 0.84, "La 4f": 0.1, "Y 4d": 0.94, "Ag 4d": 0.073}}, "ground_state": {"method": "r²SCAN", "program": "our DFT code", "energy_above_hull_meV_per_atom": 11, "magnetic_order": "ferromagnetic"}, "notes_on_the_results": {"notes": ["Within 1.5 eV of the Fermi level the density of states, per eV and atom and averaged over about 0.1 eV, is highest (1.95) at +1.30 eV. Within 1.5 eV of the Fermi level it is lowest (0.77) at +0.30 eV."]}, "run_times": {"this_property": ["Our DFT code, r²SCAN single point with density of states, 2 runs (5 atoms, 18×18×18 k-mesh for the density of states, spin-polarised): 53 s (10×10×10 k-mesh) and 85 s (15×15×15 k-mesh) on 16 vCPUs (AMD EPYC)."]}}